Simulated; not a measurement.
{"formula": "Na3GdI3Br3", "space_group": "R3", "property": "magnetic ground state among collinear orders", "method": {"name": "r²SCAN+rVV10", "program": "dft", "known_error": "On compounds whose moments are Gd's in our tests, it told rightly whether a magnet has a net moment or is an antiferromagnet in 74 of 88, and gave a net moment to 14 of the 68 antiferromagnets. Its competing phases and elements may have used any of our builds. Put on one zero, their energies agreed within 0.13 meV per atom in nine of ten, but about one magnetic run in fifty ended in another state."}, "notes": ["The moments are spins alone, and a site's is that within a sphere whose radius is about 0.4 of its atom's shortest bond.", "The values with spin–orbit coupling rest on a further run, with no atom moved and the spins started along c. All the others leave it out.", "The gap of a halide in r²SCAN+rVV10 is typically 25 to 35% too narrow, by our tests.", "With spin–orbit coupling a gap in r²SCAN+rVV10 is usually too narrow, so it needn't be nearer the real one than the gap without."], "caution": "Some of these results are doubtful; see the notes after them.", "structure": {"cell": {"a": 7.54, "c": 20.627}, "sites": [["Na", "3a", 0, 0, 0], ["Na", "3a", 0, 0, 0.1723], ["Na", "3a", 0, 0, 0.4781], ["Gd", "3a", 0, 0, 0.6801], ["I", "9b", 0.0179, 0.668, 0.2537], ["Br", "9b", 0, 0.3611, 0.419]], "relaxed_in": "r²SCAN+rVV10", "starting_structure": "a calculated one, made by putting other elements into a structure from the Materials Project or the Crystallography Open Database and relaxing it with the learned potential PET-OMat"}, "values": {"magnetic_order": "ferromagnetic", "kind_of_order_is_decided_in_this_method": false, "net_moment_μB_per_formula_unit": 7.0, "magnetisation_T": 0.24, "site_moments_μB": {"Gd": 6.98}, "with_spin_orbit": {"sizes_of_spin_moments_μB": {"Gd": 6.95}, "net_spin_moment_μB_per_formula_unit": 6.98}, "without_it_on_the_same_k_points": {"sizes_of_spin_moments_μB": {"Gd": 6.98}, "net_spin_moment_μB_per_formula_unit": 7.0}}, "ground_state": {"method": "r²SCAN+rVV10", "program": "dft", "energy_above_hull_meV_per_atom": 34}, "notes_on_the_results": {"notes": ["The magnetic order is undecided, since the lowest states are too close to rank with confidence. One of them has opposed spins and no net moment, and the values are for another. The spins lie 7.5 Å or more apart and hardly couple, so they would be paramagnetic at all but the lowest temperatures.", "This is the lowest state found from four collinear starts. With the full k-points, and relaxed only where that promised a gain, the best other state, in which the share of Gd–Gd pairs that are opposed is none at 7.54 Å and all at 8.14 Å, lies within 0.1 meV per Gd of it."]}}